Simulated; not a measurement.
{"formula": "CaGa2Ge", "space_group": "Pnma", "property": "orbital make-up of the electronic states", "method": {"name": "r²SCAN, with Löwdin's projections of the states", "program": "our DFT code", "known_error": "In our tests on 61 crystals, our DFT code and VASP agreed within 0.05 eV on a centre and 1 point on a share nine times in ten, but another choice of orbitals often changes a share by 10 to 60% of itself, and typically moves a centre by 0.1 eV, or by 0.3 for an early metal's d and 0.7 for a metal's p."}, "notes": ["Our DFT code projects the states on free atoms' orbitals, made orthogonal by Löwdin's method, and our own script averages over energy, so counts and shares are approximate.", "A shell's centre is the mean energy of the middle 80% of its filled states, over all its element's atoms, and its marks are the means around their 10% and 90% points. Its count includes its share of the bonds, so a formally empty shell has one too.", "Energies are from the Fermi level, and states are counted down to −17 eV. A shell may have gaps between its marks, so its centre is a mean and needn't be a level. Weight in a distant band can pull a mark far out, and the centre too.", "Densities of states are of both spins, and are converged to about 5%, except beside narrow peaks and in dips. Those at the Fermi level are averaged over about 0.1 eV, so beside a steep edge they take in its tail.", "The rest of the states lies in shells that aren't named, such as most elements' outer s, or in no orbital, as between the atoms. Most metals' empty p shells aren't projected on, so their neighbours' counts and shares take in part of that weight.", "The empty d shell of Ca is projected on for the shares, and not for the counts.", "The d shell of Ca is wide enough to take in part of the neighbours' states, so its weight at the Fermi level can be too high."], "values": {"filled_shells": {"Ga 4s": {"electrons_per_atom": 1.2, "centre_eV": -6.79, "lower_mark_eV": -10.8, "upper_mark_eV": -2.4}, "Ga 4p": {"electrons_per_atom": 2.4, "centre_eV": -3.56, "lower_mark_eV": -9.2, "upper_mark_eV": -0.9}, "Ge 4s": {"electrons_per_atom": 1.4, "centre_eV": -8.75, "lower_mark_eV": -11.5, "upper_mark_eV": -2.9}, "Ge 4p": {"electrons_per_atom": 2.9, "centre_eV": -3.7, "lower_mark_eV": -8.0, "upper_mark_eV": -1.2}}, "states_at_the_fermi_level_per_eV_per_atom": 0.22, "mean_states_per_eV_per_atom_in_ranges_from_the_fermi_level": {"−1.5 to 0 eV": 0.31, "−0.3 to 0 eV": 0.21, "0 to 0.3 eV": 0.24, "0 to 1.5 eV": 0.4}, "shares_at_the_fermi_level_percent": {"Ga 4p": 41, "Ca 3d": 23, "Ge 4p": 17, "Ge 4s": 7, "Ga 4s": 7, "the rest": 5}, "states_at_the_fermi_level_per_eV_per_atom_of_its_element": {"Ca 3d": 0.2, "Ga 4s": 0.03, "Ga 4p": 0.18, "Ge 4s": 0.064, "Ge 4p": 0.15}}, "structure": {"cell": {"a": 7.235, "b": 4.315, "c": 10.873}, "sites": [["Ca", "4c", 0.1285, 0.25, 0.1378], ["Ga", "4c", 0.0393, 0.25, 0.6467], ["Ga", "4c", 0.1729, 0.25, 0.8567], ["Ge", "4c", 0.159, 0.25, 0.4265]], "relaxed_in": "r²SCAN", "starting_structure": "a calculated one from the Alexandria database"}, "ground_state": {"method": "r²SCAN", "program": "our DFT code", "energy_above_hull_meV_per_atom": 103, "magnetic_order": "none"}, "notes_on_the_results": {"notes": ["Within 1.5 eV of the Fermi level the density of states, per eV and atom and averaged over about 0.1 eV, is highest (0.60) at the upper end of that range. Within 1.5 eV of the Fermi level it is lowest (0.18) at −0.05 eV."]}, "run_times": {"this_property": ["Our DFT code, r²SCAN single point with density of states, 2 runs (16 atoms, 160 k-points, 810-point k-mesh for the density of states): 94 s to 1.8 min each on 16 vCPUs (Intel Xeon).", "Of these, the runs added for the analysis of the shells (methods run: r²SCAN) used 25 vCPU-minutes.", "Of these, the runs added for the analysis of the Fermi level (methods run: r²SCAN) used 29 vCPU-minutes.", "A calculation may also rest on runs that weren't added for it."]}}